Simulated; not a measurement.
{"formula": "Li2MgNiF6", "space_group": "R3", "property": "magnetic ordering temperature, exchange couplings and magnons", "method": {"name": "r²SCAN+U (U = 2.4 eV on Ni) fit to collinear orders' energies, with a classical Monte Carlo", "program": "The DFT code and UppASD 6.0.2", "known_error": "On oxides and fluorides with a U it was mostly too low, and came within a quarter of the measured ordering temperature for 7 of 9 in our first test but only 1 of 11 in a second, where it gave 0.1 to 2 times the measured one, and it was far too high for a ferromagnetic iodide."}, "notes": ["These values belong to the calculated collinear order, which may well not be the real one, and another order would have others.", "The couplings are from the energies of collinear orders, with the relaxed crystal held. 18 runs were made, in cells of up to 40 atoms. The k-meshes have 24 to 60 points.", "The model leaves out anisotropy, which can hold a collinear order against a small gain.", "The Curie–Weiss temperature is much rougher than an ordering temperature, and can have the wrong sign where couplings compete.", "A coupling's neighbours are the number of such pairs that an atom of its first site has, on average.", "With the same couplings, quantum spins S would have mean-field and Curie–Weiss temperatures (S + 1)/S times as large as these classical ones.", "With a U the couplings and magnons may still be too strong. Classical spins order too low, which can hide that in the temperature.", "The remaining notes are on the crystal's structure and ground state.", "In our tests on five chlorides and bromides, the gap in r²SCAN with a U was up to 1.5 eV too narrow. We have tested no fluoride, whose gap may be several eV too narrow.", "r²SCAN+U can choose the wrong magnetic order, or give one to a crystal that really has none."], "caution": "Some of these results are doubtful; see the notes after them.", "values": {"curie_temperature_K": null, "mean_field_temperature_K": null, "curie_weiss_temperature_K": 0.007, "model_keeps_the_order": false, "magnon_bandwidth_meV": null, "mean_spins_with_what_they_induce_μB": {"Ni": 2.0}, "chief_couplings": [{"pair": "Ni–Ni", "distance_Å": 5.02, "neighbours": 6, "J_meV": 0.01}, {"pair": "Ni–Ni", "distance_Å": 5.41, "neighbours": 6, "J_meV": -0.01}, {"pair": "Ni–Ni", "distance_Å": 7.38, "neighbours": 6, "J_meV": 0.0}, {"pair": "Ni–Ni", "distance_Å": 8.69, "neighbours": 6, "J_meV": 0.0}, {"pair": "Ni–Ni", "distance_Å": 8.92, "neighbours": 6, "J_meV": 0.0}]}, "structure": {"cell": {"a": 5.018, "c": 13.703}, "sites": [["Li", "3a", 0, 0, 0], ["Li", "3a", 0, 0, 0.4983], ["Mg", "3a", 0, 0, 0.2054], ["Ni", "3a", 0, 0, 0.7037], ["F", "9b", 0.0258, 0.6756, 0.2771], ["F", "9b", 0.0295, 0.3559, 0.7783]], "relaxed_in": "r²SCAN+U (U = 2.4 eV on Ni)", "starting_structure": "a calculated one from the Alexandria database"}, "ground_state": {"method": "r²SCAN+U", "program": "dft", "energy_above_hull_meV_per_atom": 13, "magnetic_order": "ferromagnetic", "kind_of_order_is_decided_in_this_method": false}, "notes_on_the_results": {"notes": ["They are fitted to E = −Σ J e·e over pairs of unit vectors, so a positive J favours parallel spins. There are 6 couplings, out to 8.9 Å, which take in those of longer bonds. Of the couplings, 1 is too small to tell from none, and taken as none. The fit misses the energies by 0.00 meV per spin, where those energies span 0.10 meV per spin. One of the orders lies 0.07 meV per spin below the calculated order.", "All of one atom's couplings add up to: Ni 0.00 meV.", "Cooled in UppASD, the model ends in another collinear order, 0.07 meV per spin below this order. That gain is 98.7% of the cooled state's energy. In that state the Ni–Ni pairs at 5.41 Å that are parallel in this order have a mean cosine of −1.00, and the Ni–Ni pairs at 7.38 Å that are parallel in this order have a mean cosine of −1.00.", "In a classical Monte Carlo (UppASD) the cooled state orders at 0.43 K, against 0.55 K in mean field. Since that state isn't the collinear order that was calculated, neither of its temperatures is given as a value.", "The remaining notes are on the crystal's structure and ground state.", "The magnetic order is undecided, since the lowest states are too close to rank with confidence.", "The gap depends on the order: in r²SCAN+U and on the same k-points, another state, with opposed spins and no net moment, has a gap that is 0.10 eV wider."]}, "run_times": {"this_property": ["r²SCAN+U single point, 2 runs (20 atoms, 49 k-points, spin-polarised): 16 to 18 s each on 4 vCPUs (Intel Xeon).", "r²SCAN+U single point, 16 runs (spin-polarised): from 10 s (20 atoms, 54 k-points) to 34 s (40 atoms, 30 k-points) on 16 vCPUs (Intel Xeon), summing to 5.9 min.", "UppASD, classical Heisenberg Monte Carlo temperature scan with the model's ground state (1 spin and 15 couplings per cell, supercells of some thousands of spins): 38 s on 16 vCPUs (AMD EPYC).", "Together these used 1.8 vCPU-hours."]}}